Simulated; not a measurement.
{"title": "an adsorbed IrF taking F from the terrace, and leaving as IrF₂, on Ir(111) with 1 F on the cell's terrace", "sort": "a metal adatom's uptake of a ligand, and its desorption", "process": "chemical etching, by neutral molecules or atoms in a vacuum, with no ions, light or solvent", "equation": "*IrF + *F → IrF₂(g)", "notation": "A star marks an atom or group that is bound to the metal, and (g) one molecule in the gas. The adatom is written with every ligand that touches it, whether or not that also touches the terrace.", "surface": "Ir(111), with one Ir adatom as *IrF, and 1 further F on the terrace in each cell (1.0 per nm²). A learned potential relaxed 240 arrangements, and DFT 3 of the lowest that have just those ligands on the adatom, a further F near it and a whole terrace. The lowest that kept those ligands and the terrace in DFT is used, and another form may be lower.", "series": [{"series": "A metal's adatom takes a ligand from the terrace and desorbs (the element that it takes: F; the atoms of that element that it already has: 1; its other ligands, which are O atoms: 0; the atoms of that element on the cell's terrace: 1)", "what_changes": "the metal and its face", "here": "Ir on Ir(111)"}, {"series": "A metal's adatom takes a ligand from the terrace and desorbs (the metal and its face: Ir on Ir(111); the atoms of that element that it already has: 1; its other ligands, which are O atoms: 0; the atoms of that element on the cell's terrace: 1)", "what_changes": "the element that it takes", "here": "F"}, {"series": "A metal's adatom takes a ligand from the terrace and desorbs (the metal and its face: Ir on Ir(111); the element that it takes: F; its other ligands, which are O atoms: 0; the atoms of that element on the cell's terrace: 1)", "what_changes": "the atoms of that element that it already has", "here": 1}, {"series": "A metal's adatom takes a ligand from the terrace and desorbs (the metal and its face: Ir on Ir(111); the element that it takes: F; the atoms of that element that it already has: 1; its other ligands, which are O atoms: 0)", "what_changes": "the atoms of that element on the cell's terrace", "here": 1}], "method": {"slab": "The slab was cut from the bulk crystal, with 4 atomic layers. The lowest 2 are held at the bulk's places. For this record DFT relaxed all but the 32 held atoms of the slab's 67 (Ir₆₅F₂), in a periodic cell of 10.84 by 10.84 Å at 120° (1.02 nm²) that is 22.5 Å high.", "dft": "Plane-wave PAW DFT, with a cutoff of 570 eV (around which the plane waves fade out), a 3×3 mesh of k-points shifted from Γ by 0.5 and 0.5 of a step, Gaussian smearing of 0.2 eV and a dipole correction. Each gas is one molecule in a box, at the same cutoff. Structures were converged on r²SCAN+rVV10's own forces, to 0.03 eV/Å unless a doubt says otherwise, by our optimiser, in which a learned potential only chooses the next point. Each energy is then a single point with a search for lower electronic states, magnetic ones included. The values in rev-vdW-DF2 and RPBE are such single points on r²SCAN+rVV10's structures, and not those methods' own minima or saddles. RPBE has no dispersion term, so can put a state that dispersion binds, as it does a large adsorbed molecule, far too high.", "search": "Paths were searched with the potential PET-MAD (PET-MAD-S 1.6, learned from r²SCAN without spin), with D3(BJ) added. From 2 choices of reacting atoms it relaxed 95 poses with the bonds half made, tried to climb from 2 of them to saddles, and drove the bonds from 10 other starts, and found 12 paths, repeats included. The choices were of these sorts: with F pulled along the terrace; with F pulled off the terrace. 3 of the lowest paths were then tried in DFT. The record gives the lowest, preferring those without side reactions. Each saddle has a negative curvature in DFT, and was followed down on both sides. A lower path, or another reaction altogether, may exist. Beside those counts, a second search from 22 new starts, with another learned potential, offered DFT one further path. A further search with the first potential set a terrace's F down all around the group, and pulled it in from 4 places where it came to rest. That gave no path, or none that looked clearly better, for DFT to follow. Lastly, a learned potential tried 210 hops, turns and uptakes, in search of a lower route, with any minima that the terrace's symmetry or an exchange of like atoms relates taken as one. That gave none.", "zero_point_terms": "They are harmonic, from the vibrations of 7 atoms at and around the reacting bonds, with all the others held.", "warnings": "The optimiser's points go through the program's interface for dynamics, which can warn of a trajectory's energy whenever the search jumps to an unrelated structure. A real change of electronic state at a given structure shows against its single point, and is then listed as a doubt."}, "known_errors": ["This sort of step hasn't been checked against measurements. In a related check of 14 measured bonds of H, O, Cl and I atoms to metals, r²SCAN+rVV10 overbound by a mean 12% (28% in the four with a halogen), where RPBE erred by 5%.", "In 25 such steps whose site and path were searched again, from other seeds and harder, the barrier moved by a mean 0.09 eV (16%). It fell by 0.1 to 0.2 eV in four, and rose by 0.1 to 0.5 eV in six. ", "Energies are electronic ones, extrapolated to no smearing, with no zero-point, thermal or entropy terms and no spin–orbit coupling. They hold for this slab and coverage, and the slab's size wasn't varied for this case.", "The adatom stands for one that a step edge, an ion or earlier etching has supplied, and the cost of making it isn't included. Real metals often etch through a thicker reacted layer, or as dimers and trimers, which weren't calculated.", "In tests on other adsorbates, a slab of six planes bound them more strongly than this one, by a mean 0.11 eV in r²SCAN+rVV10 (5% for CO)."], "doubts": ["The leaving molecule has an open shell, for which semilocal DFT without spin–orbit coupling is less sure. That bears only on the energies to the gas.", "Some of these results are doubtful; see the notes after them."], "reacting_bonds": {"mechanism_searched": "The adatom binds one more F, which may also stay bound to the terrace. The path ends at the adsorbed IrF₂, if that has a minimum, and the desorption is then given only as an energy.", "bonds_to_form": ["Ir65–F67"], "bonds_free_to_break_or_stay": ["Ir61–F67"]}, "outcome": "One saddle was found on the path. The step's largest rise is from the surface before the step to the products apart. At the path's end the new ligand is clear of the terrace.", "values": [{"quantity": "barrier", "definition": "The energy of the saddle less that of the surface before the step.", "eV": {"r²SCAN+rVV10": 0.54, "rev-vdW-DF2": 0.49, "RPBE": 0.45}, "agreement": "The slab's 2 methods with dispersion span 0.05 eV, or 9% of r²SCAN+rVV10's value.", "zero_point_term_to_add_eV": {"r²SCAN+rVV10": -0.01}}, {"quantity": "reverse barrier", "definition": "The energy of the saddle less that of the path's end.", "eV": {"r²SCAN+rVV10": 0.17, "rev-vdW-DF2": 0.17, "RPBE": 0.26}, "agreement": "The slab's 2 methods with dispersion span 0.00 eV, or 0% of r²SCAN+rVV10's value.", "zero_point_term_to_add_eV": {"r²SCAN+rVV10": -0.01}}, {"quantity": "largest rise", "definition": "Each method's own largest rise from one state to a later one, between the reactants and the products, among the states that it calculated. In r²SCAN+rVV10 it's from the surface before the step to the products apart.", "eV": {"r²SCAN+rVV10": 4.32, "rev-vdW-DF2": 4.36, "RPBE": 3.22}, "agreement": "The slab's 2 methods with dispersion span 0.04 eV, or 1% of r²SCAN+rVV10's value.", "zero_point_term_to_add_eV": {"r²SCAN+rVV10": -0.02}}, {"quantity": "reaction energy", "definition": "The energy of the products apart less that of the surface before the step. It's negative where the step releases energy. The surface after was relaxed from this path's end, and may not be in its lowest form.", "eV": {"r²SCAN+rVV10": 4.32, "rev-vdW-DF2": 4.36, "RPBE": 3.22}, "agreement": "The slab's 2 methods with dispersion agree on the sign, and span 0.04 eV, or 1% of r²SCAN+rVV10's value. RPBE, without dispersion, has the same sign as r²SCAN+rVV10.", "zero_point_term_to_add_eV": {"r²SCAN+rVV10": -0.02}}, {"quantity": "reaction energy before anything leaves", "definition": "The energy of the path's end less that of the surface before the step. The path's end may not be the adsorbed product's lowest form.", "eV": {"r²SCAN+rVV10": 0.38, "rev-vdW-DF2": 0.32, "RPBE": 0.19}, "agreement": "The slab's 2 methods with dispersion agree on the sign, and span 0.06 eV, or 16% of r²SCAN+rVV10's value. RPBE, without dispersion, has the same sign as r²SCAN+rVV10.", "zero_point_term_to_add_eV": {"r²SCAN+rVV10": 0.0}}, {"quantity": "desorption energy of what leaves", "definition": "The energy of the products apart less that of the path's end. It includes the surface's relaxation afterwards, and no barrier to it was searched for. The path's end may not be the adsorbed product's lowest form.", "eV": {"r²SCAN+rVV10": 3.94, "rev-vdW-DF2": 4.03, "RPBE": 3.03}, "agreement": "The slab's 2 methods with dispersion agree on the sign, and span 0.09 eV, or 2% of r²SCAN+rVV10's value. RPBE, without dispersion, has the same sign as r²SCAN+rVV10.", "zero_point_term_to_add_eV": {"r²SCAN+rVV10": -0.02}}], "rate_constants": {"about": "log₁₀ of rates in s⁻¹ over one saddle at one site, by harmonic transition-state theory. Each takes its method's energies, and r²SCAN+rVV10's quantum vibrations of the atoms that the zero-point terms cover, with those under 50 cm⁻¹ raised to that. The spread is that of the methods with dispersion. It isn't the whole error, since tunnelling, other paths, anharmonic motion and the other atoms' entropy are left out. None is given where a barrier is too low for the theory, or from a molecule that the method binds by under 3kT. They haven't been checked against measurements, and aren't rates of growth or etching.", "tables": [{"of": "From the surface before the step over the saddle. The products lie above this saddle, so the whole step can be far slower.", "rates": [{"celsius": 25, "log10_per_second": {"r²SCAN+rVV10": 3.5, "rev-vdW-DF2": 4.4, "RPBE": 5.1}, "spread_in_decades": 0.9}, {"celsius": 250, "log10_per_second": {"r²SCAN+rVV10": 7.4, "rev-vdW-DF2": 7.9, "RPBE": 8.3}, "spread_in_decades": 0.5}, {"celsius": 600, "log10_per_second": {"r²SCAN+rVV10": 9.5, "rev-vdW-DF2": 9.8, "RPBE": 10.0}, "spread_in_decades": 0.3}]}, {"of": "Backwards from the path's end over the saddle.", "rates": [{"celsius": 25, "log10_per_second": {"r²SCAN+rVV10": 9.5, "rev-vdW-DF2": 9.5, "RPBE": 8.0}, "spread_in_decades": 0.0}, {"celsius": 250, "log10_per_second": {"r²SCAN+rVV10": 10.7, "rev-vdW-DF2": 10.7, "RPBE": 9.8}, "spread_in_decades": 0.0}, {"celsius": 600, "log10_per_second": {"r²SCAN+rVV10": 11.3, "rev-vdW-DF2": 11.3, "RPBE": 10.8}, "spread_in_decades": 0.0}]}]}, "notes": ["A separate search found no form of the adsorbed product that lies more than 0.05 eV below the path's end in r²SCAN+rVV10.", "rev-vdW-DF2's values are less sure, since the program warned of the leaving gas (changed orbitals)."], "states": {"about": "All of these are r²SCAN+rVV10's, unless a key names another method. An atom's number is its place in the cell, and a bonded neighbour is any atom within about 1.3 times the sum of the covalent radii, which at a saddle can be a mere contact. Energies count from the surface before the step, with any arriving gas far away. An imaginary wavenumber is from DFT's curvature along a direction that the optimiser's model gave, so its size is a lower limit. Atoms' moments are Hirshfeld's. Where a molecule has no bound empty level, its LUMO is a state of its box. A d band's centre is taken from 10 eV below the Fermi level to 5 eV above. The dipole is the whole cell's, and is positive where its positive end is on top.", "in_order": [{"state": "the surface before the step", "is": "a minimum", "energy_eV": 0.0, "lengths_Å": {"Ir65–F67": 3.02, "Ir61–F67": 1.96}, "bonded_neighbours_Å": {"Ir61": "F67 1.96, 9 Ir at 2.68 to 2.76", "Ir65": "F66 1.85, Ir49 2.44, Ir64 2.44, Ir52 2.45", "F67": "Ir61 1.96"}, "bader_charges_e": {"Ir61": 0.33, "Ir65": 0.49, "F67": -0.6}, "work_function_eV": 6.19, "d_band_centres_from_the_fermi_level_eV": {"Ir61": -2.58, "Ir65": -2.33}, "dipole_e_Å": -0.31}, {"state": "the path's start", "is": "a minimum", "energy_eV": 0.0, "lengths_Å": {"Ir65–F67": 3.01, "Ir61–F67": 1.96}}, {"state": "the saddle", "is": "a saddle", "energy_eV": 0.54, "lengths_Å": {"Ir65–F67": 2.01, "Ir61–F67": 2.83}, "angles_deg": {"Ir61–F67–Ir65": 91}, "imaginary_wavenumber_per_cm": 92, "bonded_neighbours_Å": {"Ir61": "9 Ir at 2.67 to 2.74", "Ir65": "F66 1.87, F67 2.01, Ir49 2.42, Ir64 2.42, Ir52 2.49", "F67": "Ir65 2.01"}, "bader_charges_e": {"Ir61": 0.04, "Ir65": 0.81, "F67": -0.61}, "moments_muB": {"cell": 0.65, "Ir61": 0.0, "Ir65": 0.36, "F67": 0.03}, "work_function_eV": 6.5, "dipole_e_Å": -0.48}, {"state": "the path's end", "is": "a minimum", "energy_eV": 0.38, "lengths_Å": {"Ir65–F67": 1.89, "Ir61–F67": 3.87}, "bonded_neighbours_Å": {"Ir61": "9 Ir at 2.67 to 2.74", "Ir65": "F67 1.89, F66 1.90, Ir64 2.41, Ir49 2.41, Ir52 2.67", "F67": "Ir65 1.89"}, "bader_charges_e": {"Ir61": -0.04, "Ir65": 0.86, "F67": -0.55}, "work_function_eV": 6.55, "dipole_e_Å": -0.51}, {"state": "the surface after the step", "is": "a minimum", "bonded_neighbours_Å": {"Ir61": "9 Ir at 2.68 to 2.71"}, "bader_charges_e": {"Ir61": -0.07}, "work_function_eV": 5.63, "dipole_e_Å": 0.01}, {"state": "the leaving gas", "is": "a molecule of IrF₂", "lengths_Å": {"Ir65–F67": 1.84}, "bonded_neighbours_Å": {"Ir65": "F67 1.84, F66 1.84", "F67": "Ir65 1.84"}, "bader_charges_e": {"Ir65": 1.13, "F67": -0.56}, "moments_muB": {"molecule": 3.0, "Ir65": 2.49, "F66": 0.25, "F67": 0.25}, "homo_lumo_gap_eV": {"r²SCAN+rVV10": 0.99}}]}, "structures": {"about": "Positions in Å of the reacting groups and the atoms that hold them, with the vacuum along +z. The minima and saddles are r²SCAN+rVV10's. The slab is periodic in its plane, so two bonded atoms may be printed a cell apart.", "the path's start": "Ir49 0.02 6.35 12.63; Ir52 1.44 3.87 12.65; Ir61 -2.74 6.28 12.62; Ir64 -1.42 3.85 12.63; Ir65 -0.02 4.71 14.42; F66 0.00 4.69 16.28; F67 -2.63 6.21 14.58", "the saddle": "Ir49 0.00 6.37 12.60; Ir52 1.43 3.87 12.71; Ir61 -2.74 6.28 12.59; Ir64 -1.45 3.86 12.60; Ir65 -0.14 4.77 14.42; F66 0.36 4.49 16.20; F67 -1.74 5.70 15.18", "the path's end": "Ir49 0.01 6.36 12.64; Ir52 1.39 3.89 12.63; Ir61 -2.73 6.27 12.59; Ir64 -1.44 3.86 12.64; Ir65 -0.26 4.85 14.49; F66 0.95 4.15 15.76; F67 -1.20 5.39 16.03"}, "notes_on_the_results": {"doubts": ["The single point of the saddle has a force of 0.17 eV/Å, where the run that made its structure had 0.01. That run had no spin, and the single point has moments."]}, "run_times": ["search for an adatom's site with the learned potential PET-MAD and D3(BJ), 2 runs (67 atoms): 439 to 454 s each on 16 vCPUs (Intel Xeon).", "r²SCAN+rVV10 relaxation, with the learned potential PET-MAD choosing the steps, 8 runs (64 to 67 atoms): 143 to 634 s each on 16 vCPUs (AMD EPYC).", "r²SCAN+rVV10 single point, with a search for lower electronic states, 11 runs (64 to 67 atoms): 484 to 1,375 s each on 16 vCPUs (AMD EPYC, Intel Xeon).", "r²SCAN+rVV10 relaxations of a molecule in the DFT code, from several shapes and spins (3 atoms): 2,427 s on 8 vCPUs (AMD EPYC).", "search for the step's paths with the learned potential PET-MAD and D3(BJ) (67 atoms): 441 s on 16 vCPUs (AMD EPYC).", "starts for a second search with the learned potential PET-MAD and D3(BJ) (67 atoms): 154 s on 8 vCPUs (AMD EPYC).", "searches for saddles and their ends with a learned potential, and not DFT, 6 runs (67 atoms): 12 to 52 s each on one shared H100.", "single points on a second search's paths with the learned potential PET-MAD and D3(BJ) (67 atoms): 47 s on 4 vCPUs (AMD EPYC).", "r²SCAN+rVV10 search for saddles and their ends in the DFT code, with the learned potential PET-MAD choosing the steps (67 atoms): 3,014 s on 16 vCPUs (Intel Xeon).", "r²SCAN+rVV10 relaxation of a molecule in the DFT code, with the learned potential PET-MAD choosing the steps, 2 runs (3 atoms): 199 to 414 s each on 8 vCPUs (AMD EPYC).", "r²SCAN+rVV10 single point of a molecule in the DFT code, with a search for lower electronic states, 2 runs (3 atoms): 53 to 186 s each on 8 vCPUs (Intel Xeon).", "rev-vdW-DF2 single point of a molecule in the DFT code, with a search for lower electronic states (3 atoms): 236 s on 8 vCPUs (Intel Xeon).", "RPBE single point of a molecule in the DFT code, with a search for lower electronic states (3 atoms): 46 s on 8 vCPUs (Intel Xeon).", "rev-vdW-DF2 single point, with a search for lower electronic states, 2 runs (67 atoms): 422 to 451 s each on 16 vCPUs (AMD EPYC).", "RPBE single point, with a search for lower electronic states, 2 runs (67 atoms): 264 to 342 s each on 16 vCPUs (AMD EPYC).", "rev-vdW-DF2 single points on 3 structures in the DFT code, with a search for lower electronic states (67 atoms): 665 s on 16 vCPUs (AMD EPYC).", "RPBE single points on 3 structures in the DFT code, with a search for lower electronic states (67 atoms): 2,549 s on 16 vCPUs (Intel Xeon).", "r²SCAN+rVV10 force constants by finite differences in the DFT code, 4 runs (64 to 67 atoms): 673 to 1,894 s each on 16 vCPUs (AMD EPYC).", "r²SCAN+rVV10 force constants by finite differences in the DFT code (3 atoms): 293 s on 8 vCPUs (Intel Xeon).", "search for paths from an adatom's other sides with the learned potential PET-MAD and D3(BJ) (67 atoms): 1,345 s on 16 vCPUs (AMD EPYC).", "relaxations with a learned potential, and not DFT (67 atoms): 1 s on one shared H100."]}